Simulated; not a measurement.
{"material": "amorphous SiO₂/largely crystalline HfO₂ with an oxide layer of 75% Ba and 25% Gd", "family": "dipole layers between amorphous silica and largely crystalline hafnia", "design": {"dopant": "Gd", "codopant": "Ba", "share": 75}, "added_cations_1e14_per_cm2": {"Ba": 5.44, "Gd": 1.81}, "method": "Learned potentials made this structure. NEP89 quenched the two films, and PET-MAD relaxed them, and then, with every mass set to 25 u, melted the middle of the stack at 5000 K, held it at 3200 K for 4.5 ps, cooled it to 1400 K in 9 ps and then to 100 K, and relaxed it. r²SCAN in VASP at 420 eV (PAW, Γ point, dipole correction) then relaxed it for up to 12 steps, towards 0.12 eV/Å. Atoms tagged 0 stayed where the potentials put them, and those tagged 2 moved as one body. A threshold shift is the vacuum step of a blank, which is the same stack with a layer of HfO₂, less this stack's. The learned potential is poor for open 4f shells, so it melted Y in place of Gd, and only the DFT relaxation tells the two apart. There Gd is trivalent, with its 4f electrons held in the core, so their levels are left out of the gap. Our DFT code has no PAW file of Eu, Gd or Yb with 4f in the core, so VASP calculated these cells. The undoped ones are our DFT code's.", "check_against_measurements": "This method missed its check: for six elements, differences between mean shifts were 0.32 V off, where 0.25 was allowed and predicting no change gives 0.44. That supports a large change's direction, and not its size. The other quantities are unchecked. No measured shift was compared for Ba. Measured with Gd alone, in other stacks: about −0.35 V from a cap of unknown dose, though +0.11 V without the gate's silicon overlayer (Caraveo-Frescas et al., Applied Physics Letters, 2012).", "limits": "There is no silicon channel, gate metal or fixed charge, and the layer was put at the interface by hand. The potentials have no explicit long-range electrostatics. PET-MAD's energies favour large dipoles more than r²SCAN's do, so it probably exaggerates differences between layers. The slab's free faces can set its gap. The melt's height is fixed by an assumed volume for each oxide, which the added thickness mostly repeats.", "note": "This is one small glass. Its step scatters from glass to glass by 0.6 to 1.2 V, depending on the layer, so only the mean of many is a prediction. A state's shares are of its weight inside VASP's PAW spheres, and another division would give other shares.", "zero_of_the_shifts": "The blank only adds HfO₂ to HfO₂, which should shift nothing, yet its vacuum step lies 0.26 ± 0.05 V from that of the stack with no layer, for an unknown cause. So the zero of these shifts is unsure by about that much, and those from the blank were mostly more negative than the measured ones.", "threshold_shift_of_all_cells_V": {"mean": -1.005, "standard_error": 0.079, "cells": 126, "mean_from_the_stack_with_no_layer": -0.74}, "r2SCAN": {"vacuum_step_hafnia_less_silica_eV": -0.204, "slab_gap_eV": 3.978, "highest_filled_state_shares": {"O": 0.95, "Si": 0.0, "Hf": 0.01, "Gd": 0.03, "Ba": 0.01}, "lowest_empty_state_shares": {"O": 0.14, "Si": 0.0, "Hf": 0.84, "Gd": 0.01, "Ba": 0.01}, "threshold_shift_V": -1.741, "largest_force_left_eV_per_angstrom": 0.266, "dopants": {"Ba": {"effective_coordination_number": 5.28, "oxygen_bond_angstrom": 2.7, "share_of_its_oxygens_on_Si": 0.63, "share_of_its_oxygens_on_Hf": 0.47}, "Gd": {"effective_coordination_number": 5.32, "oxygen_bond_angstrom": 2.301, "share_of_its_oxygens_on_Si": 0.25, "share_of_its_oxygens_on_Hf": 0.83}}, "Si_O_Si_bridges": 41, "oxygens_on_one_Si": 14, "O_O_bonds": 0}, "structure_from_the_learned_potentials": {"cell_angstrom": [10.5, 10.5, 30.0], "elements": "O O O O O Si Si O Si Si Si Si O O O O O O Si O O O Si O Si Si O Si Si O O O O O O Si O O O O Si O O O O Si Si Si O O O Si Si Si O O O O O O O Si O O O Si O O Si Si O O Hf Hf O Hf Hf O Hf O O O O O Hf O O O O Hf O O Hf Hf Hf Hf Hf O Hf O O Hf Hf O O O O O O O O Hf O O Hf O Hf O O O O O Hf O O Hf O O O O O Hf O O O O Hf O Hf O O O Hf O O O O O O Gd O Ba Ba Gd Ba O O O Ba Ba Ba", "tags": "11100010101011010011110001001100010111001110101101010011110111000111000021212112221112111112212111112221211122222222222121111112212221112112122211111111111111111", "positions_angstrom": [[5.939, 9.104, 12.366], [1.6, 7.691, 10.27], [9.357, 9.892, 10.623], [3.056, 2.138, 5.466], [9.836, 2.84, 7.759], [6.588, 8.017, 8.716], [8.947, 9.184, 13.97], [6.633, 6.939, 7.511], [2.997, 8.23, 9.589], [5.746, 5.693, 7.023], [0.077, 0.915, 17.527], [9.728, 3.36, 6.204], [8.607, 0.062, 13.174], [10.113, 4.149, 14.144], [7.892, 8.933, 8.561], [2.164, 1.842, 12.117], [4.562, 0.267, 6.633], [6.863, 2.815, 7.699], [5.46, 7.824, 11.535], [0.639, 3.925, 11.622], [1.211, 0.316, 16.508], [6.418, 7.431, 10.204], [1.737, 2.535, 6.3], [1.404, 1.349, 7.376], [3.181, 6.99, 6.879], [0.31, 7.086, 9.488], [0.522, 5.616, 8.708], [4.098, 9.515, 7.5], [8.761, 0.53, 11.649], [3.537, 0.577, 14.104], [2.936, 9.624, 8.652], [5.341, 8.984, 8.389], [10.031, 4.957, 6.33], [7.353, 1.048, 11.018], [1.696, 6.51, 6.478], [0.809, 2.314, 11.366], [3.993, 8.328, 10.826], [4.084, 5.59, 15.205], [3.284, 7.019, 8.514], [5.412, 4.876, 8.385], [3.552, 1.775, 13.052], [0.739, 1.927, 9.77], [3.907, 3.219, 13.77], [1.871, 3.975, 7.068], [7.897, 3.755, 16.524], [6.883, 3.196, 6.104], [9.31, 6.738, 12.121], [0.587, 4.756, 13.094], [3.531, 8.483, 6.377], [8.244, 5.603, 12.283], [0.426, 2.668, 5.344], [3.146, 4.348, 14.739], [5.512, 3.273, 8.499], [0.095, 1.511, 8.331], [10.368, 8.362, 8.572], [5.086, 6.581, 12.446], [9.567, 6.816, 10.477], [7.705, 9.112, 15.01], [6.562, 4.777, 5.974], [4.851, 1.43, 12.088], [9.852, 1.732, 11.8], [9.282, 9.487, 9.05], [9.449, 0.382, 8.234], [4.343, 6.039, 6.299], [8.344, 2.953, 5.496], [6.146, 2.118, 11.411], [5.635, 2.744, 9.977], [2.416, 3.594, 15.927], [0.892, 5.282, 7.17], [4.426, 1.811, 6.257], [4.299, 2.592, 7.68], [5.72, 2.302, 5.409], [7.342, 1.62, 24.226], [0.334, 3.199, 20.225], [2.089, 0.477, 24.646], [3.748, 8.438, 20.294], [3.841, 1.627, 24.226], [5.567, 9.372, 20.956], [0.159, 0.032, 20.517], [2.086, 5.731, 24.654], [0.338, 2.88, 22.647], [9.089, 8.17, 24.595], [4.381, 5.622, 18.151], [4.044, 8.459, 18.365], [3.656, 1.88, 20.653], [5.593, 0.477, 24.649], [9.353, 1.61, 20.431], [5.806, 1.48, 20.893], [0.373, 2.337, 18.206], [7.379, 2.758, 20.624], [7.327, 9.105, 19.05], [0.336, 5.406, 22.839], [3.836, 6.881, 24.223], [0.579, 8.831, 16.517], [9.089, 9.538, 23.117], [7.444, 1.86, 16.64], [7.239, 7.866, 20.618], [4.018, 0.42, 19.287], [7.519, 8.75, 17.029], [8.707, 6.726, 20.123], [9.086, 5.729, 24.656], [0.338, 1.623, 24.226], [5.59, 9.542, 23.12], [6.311, 10.499, 17.213], [5.588, 5.733, 24.653], [5.876, 4.207, 20.856], [4.546, 8.572, 15.317], [3.793, 3.249, 19.362], [7.341, 0.155, 22.828], [5.588, 2.919, 24.6], [9.089, 2.915, 24.609], [2.088, 9.544, 23.117], [2.085, 8.172, 24.589], [0.338, 8.132, 22.636], [7.339, 6.878, 24.226], [0.338, 0.159, 22.831], [9.088, 4.288, 23.134], [7.348, 2.878, 22.647], [5.585, 8.173, 24.595], [9.034, 4.066, 21.015], [3.839, 8.133, 22.637], [1.637, 1.562, 20.589], [4.176, 7.238, 16.774], [2.646, 6.749, 20.255], [10.407, 9.039, 14.651], [5.992, 0.189, 19.276], [9.387, 7.973, 17.092], [7.343, 8.127, 22.639], [3.838, 5.405, 22.84], [5.446, 6.85, 20.384], [3.842, 0.159, 22.833], [5.588, 4.293, 23.131], [2.09, 2.918, 24.601], [6.265, 1.635, 15.122], [2.034, 7.546, 16.387], [9.134, 9.376, 21.081], [0.337, 6.88, 24.223], [6.353, 7.213, 16.931], [4.024, 5.212, 19.999], [9.087, 0.472, 24.647], [1.988, 4.292, 21.067], [7.34, 5.405, 22.839], [2.086, 4.291, 23.13], [3.84, 2.88, 22.644], [8.851, 8.102, 12.783], [0.135, 10.094, 18.56], [6.857, 3.291, 12.168], [9.145, 0.791, 16.751], [2.105, 5.016, 13.647], [5.659, 10.123, 14.246], [0.272, 4.899, 19.153], [3.532, 1.473, 16.731], [8.436, 4.148, 10.359], [0.374, 6.416, 20.605], [6.551, 4.872, 14.063], [6.96, 2.081, 18.699], [0.288, 6.333, 12.682], [2.007, 9.421, 20.968], [0.142, 4.579, 16.589], [2.878, 7.604, 13.473], [7.124, 5.268, 18.346]]}, "structure_after_r2SCAN": {"cell_angstrom": [10.5, 10.5, 30.0], "elements": "O O O O O Si Si O Si Si Si Si O O O O O O Si O O O Si O Si Si O Si Si O O O O O O Si O O O O Si O O O O Si Si Si O O O Si Si Si O O O O O O O Si O O O Si O O Si Si O O Hf Hf O Hf Hf O Hf O O O O O Hf O O O O Hf O O Hf Hf Hf Hf Hf O Hf O O Hf Hf O O O O O O O O Hf O O Hf O Hf O O O O O Hf O O Hf O O O O O Hf O O O O Hf O Hf O O O Hf O O O O O O Gd O Ba Ba Gd Ba O O O Ba Ba Ba", "tags": "11100010101011010011110001001100010111001110101101010011110111000111000021212112221112111112212111112221211122222222222121111112212221112112122211111111111111111", "positions_angstrom": [[5.864, 8.922, 12.465], [1.553, 7.68, 10.251], [9.325, 9.757, 10.625], [3.056, 2.138, 5.466], [9.836, 2.84, 7.759], [6.588, 8.017, 8.716], [8.757, 8.726, 13.946], [6.633, 6.939, 7.511], [2.961, 8.224, 9.588], [5.746, 5.693, 7.023], [-0.306, -0.011, 17.501], [9.728, 3.36, 6.204], [8.632, -0.292, 13.244], [9.736, 4.05, 14.096], [7.892, 8.933, 8.561], [1.919, 1.443, 12.124], [4.562, 0.267, 6.633], [6.863, 2.815, 7.699], [5.391, 7.723, 11.527], [0.475, 3.663, 11.681], [0.845, -0.498, 16.453], [6.375, 7.435, 10.196], [1.737, 2.535, 6.3], [1.404, 1.349, 7.376], [3.181, 6.99, 6.879], [0.264, 7.077, 9.455], [0.522, 5.616, 8.708], [4.098, 9.515, 7.5], [8.625, 0.255, 11.731], [3.368, 0.119, 13.912], [2.936, 9.624, 8.652], [5.341, 8.984, 8.389], [10.031, 4.957, 6.33], [7.207, 0.762, 11.084], [1.696, 6.51, 6.478], [0.633, 2.067, 11.418], [3.946, 8.29, 10.829], [3.896, 5.096, 15.121], [3.284, 7.019, 8.514], [5.412, 4.876, 8.385], [3.375, 1.374, 12.93], [0.64, 1.836, 9.802], [3.64, 2.826, 13.649], [1.871, 3.975, 7.068], [7.814, 2.811, 16.643], [6.883, 3.196, 6.104], [9.123, 6.505, 11.927], [0.32, 4.552, 13.092], [3.531, 8.483, 6.377], [8.071, 5.342, 11.989], [0.426, 2.668, 5.344], [2.899, 3.91, 14.66], [5.512, 3.273, 8.499], [0.095, 1.511, 8.331], [10.377, 8.36, 8.517], [4.973, 6.412, 12.334], [9.471, 6.791, 10.349], [7.502, 8.547, 14.952], [6.562, 4.777, 5.974], [4.564, 1.222, 11.81], [9.653, 1.523, 11.816], [9.29, 9.468, 9.028], [9.449, 0.382, 8.234], [4.343, 6.039, 6.299], [8.344, 2.953, 5.496], [5.982, 1.859, 11.41], [5.712, 2.675, 9.957], [2.14, 3.115, 15.804], [0.892, 5.282, 7.17], [4.426, 1.811, 6.257], [4.299, 2.592, 7.68], [5.72, 2.302, 5.409], [6.705, 0.469, 24.144], [-0.314, 2.143, 20.141], [1.452, -0.674, 24.564], [3.264, 7.294, 20.317], [3.204, 0.476, 24.144], [4.97, 8.323, 20.883], [-0.381, -1.032, 20.465], [1.449, 4.579, 24.572], [-0.298, 1.729, 22.565], [8.452, 7.019, 24.513], [4.252, 4.751, 17.952], [3.981, 7.684, 18.468], [3.075, 0.933, 20.46], [4.957, -0.674, 24.567], [8.811, 0.484, 20.237], [5.14, 0.332, 20.684], [-0.016, 1.412, 18.159], [6.733, 1.598, 20.529], [6.828, 8.118, 18.914], [-0.3, 4.255, 22.757], [3.2, 5.729, 24.142], [0.287, 7.991, 16.527], [8.453, 8.387, 23.035], [7.083, 1.034, 16.725], [6.798, 6.945, 20.536], [3.347, -0.356, 18.971], [7.269, 7.946, 16.935], [8.228, 5.74, 20.171], [8.45, 4.577, 24.574], [-0.298, 0.472, 24.145], [4.954, 8.39, 23.039], [5.901, 9.534, 17.021], [4.952, 4.582, 24.571], [5.247, 3.052, 20.783], [4.092, 7.943, 15.352], [3.104, 2.377, 19.206], [6.705, -0.996, 22.746], [4.952, 1.768, 24.519], [8.453, 1.764, 24.527], [1.451, 8.393, 23.035], [1.449, 7.02, 24.507], [-0.299, 6.981, 22.554], [6.703, 5.726, 24.144], [-0.299, -0.992, 22.749], [8.452, 3.136, 23.052], [6.712, 1.727, 22.566], [4.948, 7.022, 24.513], [8.342, 2.889, 20.928], [3.203, 6.981, 22.555], [1.068, 0.496, 20.554], [3.944, 6.516, 16.729], [2.259, 5.602, 19.963], [10.167, 8.334, 14.641], [5.232, -0.988, 19.026], [9.102, 7.056, 16.995], [6.707, 6.976, 22.557], [3.201, 4.254, 22.758], [5.014, 5.814, 20.354], [3.206, -0.993, 22.751], [4.952, 3.142, 23.049], [1.454, 1.767, 24.519], [5.78, 1.069, 15.316], [1.79, 6.773, 16.545], [8.531, 8.326, 21.002], [-0.3, 5.728, 24.141], [6.118, 6.415, 16.647], [3.761, 4.233, 19.72], [8.451, -0.679, 24.565], [1.19, 3.262, 21.024], [6.704, 4.253, 22.758], [1.449, 3.14, 23.048], [3.204, 1.729, 22.562], [8.574, 7.803, 12.642], [-0.19, 9.119, 18.484], [6.671, 2.931, 12.326], [8.714, -0.207, 16.828], [1.833, 4.711, 13.678], [5.345, 9.552, 14.501], [-0.503, 3.865, 19.102], [3.095, 0.961, 16.659], [8.382, 3.632, 10.387], [-0.031, 5.32, 20.584], [6.411, 4.804, 13.951], [6.316, 1.118, 18.584], [0.09, 6.09, 12.539], [1.442, 8.232, 20.87], [-0.186, 3.786, 16.58], [2.646, 7.264, 13.342], [7.02, 4.429, 18.297]]}, "run_times": ["melt and quench of 2 cells with the learned potential PET-MAD, 64 runs (161 atoms): 1,948 to 7,378 s each on 4 vCPUs (AMD EPYC, Intel Xeon).", "r²SCAN relaxation in VASP, 126 runs (161 atoms): 1,208 to 7,001 s each on 16 vCPUs (AMD EPYC, Intel Xeon).", "HSE06 single point in VASP, 4 runs (161 atoms): 1,937 to 2,268 s each on 16 vCPUs (AMD EPYC)."]}